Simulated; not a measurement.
{"formula": "LiLa2PdO6", "space_group": "P2_1/c", "property": "magnetic ground state among collinear orders", "method": {"name": "r²SCAN", "program": "dft", "known_error": "On oxides and halides that come out as metals without a U in our tests, it told rightly whether a magnet has a net moment or is an antiferromagnet in 25 of 44, and gave moments to 32 of 38 that have no magnetic order. Its competing phases and elements may have used any of our builds. Put on one zero, their energies agreed within 0.13 meV per atom in nine of ten, but about one magnetic run in fifty ended in another state."}, "notes": ["The moments are spins alone, and a site's is that within a sphere whose radius is about 0.4 of its atom's shortest bond.", "A label such as O1 counts that element's sites, in the structure's order.", "Without a U, r²SCAN can turn an insulating oxide or halide with moments into a metal.", "r²SCAN can give a metal moments that are too large, or that the real one lacks, and can choose the wrong order."], "caution": "Some of these results are doubtful; see the notes after them.", "values": {"magnetic_order": "ferromagnetic", "kind_of_order_is_decided_in_this_method": true, "net_moment_μB_per_formula_unit": 1.0, "magnetisation_T": 0.095, "site_moments_μB": {"Pd": 0.27, "O1": 0.1, "O2": 0.12, "O3": 0.11}, "spin_polarisation_at_fermi_level_percent": -96, "whole_band_gap_of_the_insulating_spin_eV": 2.54, "list_of_orders": [{"order": "parallel spins", "energy_meV_per_magnetic_atom": 0}, {"order": "spins opposed in half of the Pd–Pd pairs at 5.53 Å, 1/4 at 5.56 Å and none at 5.65 Å", "energy_meV_per_magnetic_atom": 10.4}, {"order": "spins opposed in all of the Pd–Pd pairs at 5.53 Å, half at 5.56 Å and none at 5.65 Å", "energy_meV_per_magnetic_atom": 13.3}, {"order": "spins opposed in none of the Pd–Pd pairs at 5.53 Å, half at 5.56 Å and none at 5.65 Å", "energy_meV_per_magnetic_atom": 15.2}]}, "structure": {"cell": {"a": 5.53, "b": 5.652, "c": 9.568, "beta": 125.3}, "sites": [["Li", "2a", 0, 0, 0], ["La", "4e", 0.2392, 0.0521, 0.7488], ["Pd", "2d", 0.5, 0, 0.5], ["O", "4e", 0.1694, 0.1997, 0.4578], ["O", "4e", 0.2642, 0.7135, 0.4605], ["O", "4e", 0.33, 0.0167, 0.2542]], "relaxed_in": "r²SCAN", "starting_structure": "a calculated one from the Alexandria database"}, "ground_state": {"method": "r²SCAN", "program": "dft", "energy_above_hull_meV_per_atom": 22}, "notes_on_the_results": {"notes": ["By their coarse meshes of k-points, the list's energies can be several meV off.", "The polarisation is averaged over about 0.1 eV, and is negative since it favours the minority spin.", "This is the lowest state found from ten collinear starts. The list's distances and energies, per Pd, are from rougher runs with fewer k-points, on the structure relaxed from parallel spins. With the two compared states relaxed and with the full k-points, the best other state of short period (spins opposed in all of the pairs at 5.53 Å, half at 5.56 Å and none at 5.65 Å) lies 12.6 meV per Pd higher. An order that turns over less often, as with two layers up and two down, or unevenly, as with one spin in four, lies closer to parallel spins, at +9.3 meV per Pd with the full k-points, but isn't counted as the best other state. The list leaves out further states, from +22 up.", "It is a half-metal, with its gap in the majority spin."]}}